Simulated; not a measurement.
{"formula": "Mg4InSn5", "space_group": "P4/mmm", "property": "surface energy and work function", "of": {"face": "(1 0 1)", "termination": "MgSn, with MgSn at 0.63 Å and InSn at 1.28 Å beneath it as cut"}, "method": {"name": "r²SCAN on a slab", "program": "dft"}, "notes": ["The slab is bare and stoichiometric. A learned potential (PET-OMat) chose its cut and starting positions, from which r²SCAN relaxed it.", "The values leave out spin–orbit coupling.", "The remaining notes are on the crystal's structure and ground state.", "r²SCAN puts grey tin, the reference for Sn, about 0.1 eV per atom too far below white tin, the metal (against the real difference in Mehl et al., arXiv:2010.07168). So a metal's formation energy can be about 0.1 eV too high for each Sn atom, as our fit to measured intermetallics also finds, with a wide scatter. That changes its energy above the hull only where elemental Sn is a competing phase."], "caution": "Some of these results are doubtful; see the notes after them.", "values": {"surface_energy_J_per_m2": null, "work_function_eV": null}, "structure": {"cell": {"a": 3.289, "c": 22.469}, "sites": [["Mg", "2g", 0, 0, 0.2113], ["Mg", "2g", 0, 0, 0.4041], ["In", "1a", 0, 0, 0], ["Sn", "1d", 0.5, 0.5, 0.5], ["Sn", "2h", 0.5, 0.5, 0.1158], ["Sn", "2h", 0.5, 0.5, 0.3077]], "relaxed_in": "r²SCAN", "starting_structure": "a calculated one from the Alexandria database", "slab": {"atoms": 40, "thickness_A": 13.0, "surface_cell": {"a": 3.29, "b": 22.71, "gamma": 90.0}}}, "ground_state": {"method": "r²SCAN", "program": "dft", "energy_above_hull_meV_per_atom": 119, "magnetic_order": "none"}, "notes_on_the_results": {"notes": ["More than 3.5 Å below the face, neighbouring atoms move 1.4 Å against each other as the slab relaxes, so it may no longer be a piece of this crystal. So its figures are unreliable, and none is given as a value.", "The cut breaks 21.4 Mg–Sn (3.16 to 3.18 Å), 6.7 Sn–Sn (3.29 Å), 5.4 In–Sn (3.49 Å), 5.4 Mg–Mg (3.29 Å) and 1.3 In–In (3.29 Å) bonds per nm², for the two new faces together."], "on_the_method": {"known_error": "None applies, since it gives no value."}}, "run_times": {"this_property": ["The learned potential PET-OMat, first guess at the structure, which DFT may not use (10 atoms): 9 s on 4 vCPUs (AMD EPYC).", "The learned potential PET-OMat, screening and relaxations of candidate slabs, 3 runs (at most 112 atoms): from 28 s (1 face) to 4.2 min (15 faces) on 16 vCPUs (AMD EPYC), summing to 5.8 min.", "r²SCAN relaxation in a fixed cell, 4 runs (cell with vacuum): from 7 s (10 atoms, 121 k-points, 4 steps) to 92 s (40 atoms, 22 k-points, 16 steps) on 16 vCPUs, summing to 3.4 min.", "r²SCAN single point (10 atoms, 289 k-points, cell with vacuum): 92 s on 4 vCPUs (Intel Xeon).", "r²SCAN single point, 7 runs: from 8 s (10 atoms, 867 k-points) to 1.7 min (40 atoms, 51 k-points, cell with vacuum) on 16 vCPUs, summing to 4.6 min.", "Together these used 3.8 vCPU-hours.", "These runs were for 4 cuts of its faces together."]}}